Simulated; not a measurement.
{"formula": "Ca2Sn2Se5", "space_group": "Cmc2_1", "property": "Bader charges", "method": {"name": "r²SCAN+rVV10, with Bader's analysis of the density", "program": "our DFT code", "known_error": "In our tests on over 100 crystals, our DFT code's and VASP's mean charges of an element differed by 0.01 e in the median, and by about 0.3 e at most, in perchlorates, where our DFT code's match a calculation with all the electrons."}, "notes": ["Sites are numbered by element in the order of the structure's list, and are given only where an element's atoms differ by 0.05 e or more.", "A Bader charge is not an oxidation state: in a salt it's usually smaller, and in an alloy it also counts how the atoms share the space.", "Our own script averages the atoms' charges, and gives any maximum of the density on a bond between two like atoms of a non-metal or metalloid to those atoms.", "The values leave out spin–orbit coupling."], "caution": "The crystal's structure or ground state is in some doubt; see the notes after the results.", "structure": {"cell": {"a": 4.035, "b": 19.067, "c": 12.669}, "sites": [["Ca", "4a", 0, 0.1253, 0], ["Ca", "4a", 0, 0.1376, 0.3435], ["Sn", "4a", 0, 0.2086, 0.6357], ["Sn", "4a", 0, 0.4529, 0.2449], ["Se", "4a", 0, 0.0281, 0.6182], ["Se", "4a", 0, 0.2833, 0.9807], ["Se", "4a", 0, 0.334, 0.3321], ["Se", "4a", 0, 0.3507, 0.6672], ["Se", "4a", 0, 0.4732, 0.9068]], "relaxed_in": "r²SCAN+rVV10", "starting_structure": "a calculated one from the Open Quantum Materials Database"}, "values": {"mean_charges_e": {"Ca": 1.53, "Sn": 1.05, "Se": -1.03}, "charges_of_unlike_sites_e": {"Sn1": 0.9, "Sn2": 1.2, "Se1": -0.74, "Se2": -1.13, "Se3": -0.98, "Se4": -1.29, "Se5": -1.0}, "mean_basin_volumes_Å3": {"Ca": 14.8, "Sn": 22.4, "Se": 33.9}}, "ground_state": {"method": "r²SCAN+rVV10", "program": "our DFT code", "energy_above_hull_meV_per_atom": 96, "magnetic_order": "none"}, "notes_on_the_results": {"notes": ["The remaining notes are on the crystal's structure and ground state.", "In r²SCAN+rVV10, a gap as narrow as this crystal's is often half the real one, or less."]}, "run_times": {"this_property": ["Our DFT code, r²SCAN+rVV10 single point with Bader charges (18 atoms, 80 k-points): 25 s on 16 vCPUs (Intel Xeon)."]}}